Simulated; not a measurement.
{"formula": "Ca2Mn9O13", "space_group": "P-1", "property": "Bader charges", "method": {"name": "r²SCAN+U (U = 1.7 eV on Mn), with Bader's analysis of the density", "program": "our DFT code", "known_error": "In our tests on over 100 crystals, our DFT code's and VASP's mean charges of an element differed by 0.01 e in the median, and by about 0.3 e at most, in perchlorates, where our DFT code's match a calculation with all the electrons."}, "notes": ["Sites are numbered by element in the order of the structure's list, and are given only where an element's atoms differ by 0.05 e or more.", "A Bader charge is not an oxidation state: in a salt it's usually smaller, and in an alloy it also counts how the atoms share the space.", "Our own script averages the atoms' charges, and gives any maximum of the density on a bond between two like atoms of a non-metal or metalloid to those atoms.", "Electrons between the atoms, as in an electride, count as an atom's unless the density has a maximum there.", "The remaining notes are on the crystal's structure and ground state.", "r²SCAN+U can choose the wrong magnetic order, or give one to a crystal that really has none.", "With a U, an order of the d orbitals can distort a crystal far more than it really does."], "caution": "The crystal's structure or ground state is in some doubt; see the notes after the results.", "structure": {"cell": {"a": 3.124, "b": 5.254, "c": 16.964, "alpha": 98.11, "beta": 91.27, "gamma": 102.93}, "sites": [["Ca", "2i", 0.2137, 0.5509, 0.2711], ["Mn", "1a", 0, 0, 0], ["Mn", "2i", 0.1611, 0.2995, 0.5402], ["Mn", "2i", 0.2858, 0.5084, 0.9196], ["Mn", "2i", 0.452, 0.011, 0.1695], ["Mn", "2i", 0.4905, 0.8875, 0.6229], ["O", "1f", 0.5, 0, 0.5], ["O", "2i", 0.0468, 0.2457, 0.1131], ["O", "2i", 0.1415, 0.1785, 0.6418], ["O", "2i", 0.1761, 0.2733, 0.8232], ["O", "2i", 0.1822, 0.4064, 0.4315], ["O", "2i", 0.3925, 0.7236, 0.0291], ["O", "2i", 0.4168, 0.764, 0.7254]], "relaxed_in": "r²SCAN+U (U = 1.7 eV on Mn)", "starting_structure": "a calculated one from the Materials Project"}, "values": {"mean_charges_e": {"Ca": 1.57, "Mn": 1.62, "O": -1.36}, "charges_of_unlike_sites_e": {"Mn1": 1.52, "Mn2": 1.68, "Mn3": 1.74, "Mn4": 1.51, "Mn5": 1.6}, "mean_basin_volumes_Å3": {"Ca": 11.3, "Mn": 9.1, "O": 12.6}}, "ground_state": {"method": "r²SCAN+U", "program": "our DFT code", "energy_above_hull_meV_per_atom": 40, "magnetic_order": "antiferromagnetic", "kind_of_order_is_decided_in_this_method": false}, "notes_on_the_results": {"notes": ["The remaining notes are on the crystal's structure and ground state.", "The crystal's relaxation began in space group C2/m with 24 atoms in the primitive cell, and didn't keep that symmetry.", "The crystal comes out as a metal with its U, which suits insulators: a U favours moments, and an order of charges or orbitals that would open a gap can be missed."]}, "run_times": {"this_property": ["Our DFT code, r²SCAN+U single point with Bader charges (48 atoms, 216 k-points, spin-polarised): 5.0 min on 32 vCPUs (AMD EPYC)."]}}